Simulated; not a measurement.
{"series": "on hydroxylated monoclinic HfO₂(-111), with 2.3 terminal OH and 2.3 bridging OH per nm²: Ti(OiPr)₄ loses one OiPr after another, the first as it arrives from the gas", "what_changes": "the number of ligands already lost", "about": "These values are gathered from the members' own records, and the series may have further members that aren't given here. A pair of members is compared in the methods that have both. The methods disagree on it if two put it in opposite orders, each by more than any stated margin, and it's otherwise too close to tell if one is within that margin. Signs are counted likewise. A percentage is null where the mean size is within the margin. Agreement between methods doesn't show that they're right.", "quantities": [{"quantity": "the reaction energy, in eV", "methods_and_checks": ["Plane-wave PAW DFT on slabs in the DFT code, with no zero-point terms. A learned potential proposed the structures, r²SCAN+rVV10 converged them, and any other method is a single point on those. This sort of step missed our check against measurements. Against 4 measured apparent activation energies, of silanes with silica's OH and of water with Al–CH₃, with zero-point terms added, r²SCAN+rVV10 was off by 0.27 eV on average (31% of their mean size), and too low in 2. On the same structures the error was 0.26 eV (30%) in HSE06-D3(BJ), 0.28 eV (33%) in rev-vdW-DF2, 0.48 eV (56%) in RPBE. Of 5 differences over 0.3 eV between those cases, r²SCAN+rVV10 had the right sign in 3, and was off by 0.45 eV (55%) on average. One reference was measured in supercritical CO₂, and one is our slope through two measured rates. No barrier of a metal precursor, or on a nitride, was checked. As a rough test of energies, one molecule's ligand exchanges in r²SCAN+rVV10 released this share of a whole cycle's measured heat, which includes the film's condensation: 72% for Al₂O₃. RPBE has no dispersion term, so can put a state that dispersion binds, as it does a large adsorbed molecule, far too high. The methods' agreement is therefore also counted without it."], "members": [{"member": "0", "note": "Its own record lists a doubt.", "r²SCAN+rVV10": -3.05, "HSE06-D3(BJ)": -3.24, "rev-vdW-DF2": -2.52, "RPBE": -0.64, "ωB97M-V": -3.21}, {"member": "1", "note": "Its own record lists a doubt.", "r²SCAN+rVV10": 2.55, "HSE06-D3(BJ)": 2.55, "rev-vdW-DF2": 2.25, "RPBE": 1.19, "ωB97M-V": 2.59}], "agreement": {"margin": 0.03, "all methods but RPBE": {"on_each_member's_sign": {"agree": 2, "disagree": 0}, "on_each_pair's_order": {"agree": 1, "disagree": 0}}, "all methods": {"on_each_member's_sign": {"agree": 2, "disagree": 0}, "on_each_pair's_order": {"agree": 1, "disagree": 0}}, "HSE06-D3(BJ) against r²SCAN+rVV10": {"on_each_member's_sign": {"agree": 2, "disagree": 0}, "on_each_pair's_order": {"agree": 1, "disagree": 0}, "mean_difference": -0.095, "mean_absolute_difference_as_percent_of_the_mean_size": 3.4, "mean_absolute_difference_in_changes_between_members_as_percent_of_their_mean_size": 3.4}, "rev-vdW-DF2 against r²SCAN+rVV10": {"on_each_member's_sign": {"agree": 2, "disagree": 0}, "on_each_pair's_order": {"agree": 1, "disagree": 0}, "mean_difference": 0.115, "mean_absolute_difference_as_percent_of_the_mean_size": 14.8, "mean_absolute_difference_in_changes_between_members_as_percent_of_their_mean_size": 14.8}, "ωB97M-V against r²SCAN+rVV10": {"on_each_member's_sign": {"agree": 2, "disagree": 0}, "on_each_pair's_order": {"agree": 1, "disagree": 0}, "mean_difference": -0.06, "mean_absolute_difference_as_percent_of_the_mean_size": 3.6, "mean_absolute_difference_in_changes_between_members_as_percent_of_their_mean_size": 3.6}, "RPBE against r²SCAN+rVV10": {"on_each_member's_sign": {"agree": 2, "disagree": 0}, "on_each_pair's_order": {"agree": 1, "disagree": 0}, "mean_difference": 0.525, "mean_absolute_difference_as_percent_of_the_mean_size": 67.3, "mean_absolute_difference_in_changes_between_members_as_percent_of_their_mean_size": 67.3}}}]}